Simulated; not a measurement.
{"formula": "Sn2As2Te5", "space_group": "P-3m1", "property": "point defect", "of": {"defect": "Te vacancy", "site": ["Te", "2d", "1/3", "2/3", 0.419]}, "method": {"name": "r²SCAN+rVV10 supercell at one k-point, searched from several starting structures in PBEsol, corrected for its size, and set against HSE06's band edges", "program": "VASP 6.6.1, with our DFT code for the band edges and the permittivity, and pydefect 0.10.1 for the correction", "known_error": "Seven anion vacancies' levels were 0.6 eV from measured ones on average; formation energies were 0.5 eV off for Schottky and Frenkel pairs, nearly all in halides, and a like calculation of neutral oxygen vacancies was 0.8 eV off."}, "notes": ["The remaining notes are on the crystal's structure and ground state.", "With spin–orbit coupling a gap in r²SCAN+rVV10 is usually too narrow, so it needn't be nearer the real one than the gap without."], "caution": "Some of these results are doubtful; see the notes after them.", "values": {"host_band_gap_eV": 0.29, "stable_charges": [2, 0], "further_charges_may_be_stable": true, "transition_levels": [{"charges": "+2/0", "above_valence_band_eV": 0.08, "below_conduction_band_eV": 0.21}], "formation_energy_with_fermi_level_at_valence_band_top_eV": {"+2": 1.02, "+1": 1.21, "0": 1.18}, "formation_energy_with_fermi_level_in_mid_gap_eV": 1.18, "growth_for_these_energies": {"favours_the_defect": "most", "chemical_potentials_from_elements_at_0_K_eV": {"Te": -0.01}, "in_equilibrium_with": ["the phases into which the crystal would decompose, in its place", "elemental As", "solid As₂Te₃ from the Materials Project"]}}, "structure": {"cell": {"a": 4.239, "c": 17.031}, "sites": [["Sn", "2d", "1/3", "2/3", 0.1148], ["As", "2c", 0, 0, 0.3325], ["Te", "1a", 0, 0, 0], ["Te", "2d", "1/3", "2/3", 0.419], ["Te", "2d", "1/3", "2/3", 0.7739]], "relaxed_in": "r²SCAN+rVV10", "starting_structure": "a calculated one, made by putting other elements into a structure from the Materials Project or the Crystallography Open Database and relaxing it with the learned potential PET-OMat"}, "ground_state": {"method": "r²SCAN+rVV10", "program": "our DFT code", "energy_above_hull_meV_per_atom": 34, "magnetic_order": "none"}, "notes_on_the_results": {"notes": ["Charges from +2 to 0 were calculated, in a supercell of 63 atoms whose images lie 11.2 Å apart. There, at one mean-value k-point, away from Γ, VASP relaxed nine defect structures with PBEsol, and then, with r²SCAN+rVV10, the best at each charge that the defect held. A relaxation stops, often at its first step in the second functional, once it is predicted to gain under 4 meV more in the first or 8 meV in the second, and that gain is counted. One that runs out of steps may have up to 50 meV left. The size correction (after Kumagai and Oba) uses a static permittivity taken as 126 to over 200 by axis. In our DFT code's perturbation theory with r²SCAN a polar vibration is imaginary, at 59i cm⁻¹, perhaps only for want of k-points, and that vibration is taken as real and very soft. That functional gives this crystal a direct gap of only 0.19 eV, so the permittivity is a rough one, from a coarse k-mesh that avoids the points of high symmetry. Of three sites it is on the one that is lowest at a charge of +2, by 0.26 and 0.40 eV in PBEsol. Its other charges were started only there, and on another site its levels may differ.", "Aligned by the mean electrostatic potential, HSE06's valence-band top lies 0.07 eV below r²SCAN+rVV10's, and its conduction-band bottom 0.09 eV above r²SCAN+rVV10's, whose gap is 0.14 eV with the supercell's settings. Spin–orbit coupling is left out, and may narrow that gap by up to a few tenths of an eV. Unless it is said below, a deep level stays put while those edges move, so its depth changes by that edge's shift.", "The level (+2/0) takes more than one electron at once (negative U), and there the charge +1 lies 0.10 eV higher.", "At a charge of +2, its 3 nearest As (at first 2.86 Å away) move about 0.35 Å outwards. At a charge of 0, its 3 nearest As (at first 2.86 Å away) move by up to 0.4 Å outwards and 0.3 Å inwards.", "These energies put the crystal 34 meV per atom above its competing phases of other formulas, so it is taken as level with them, which narrows the chemical potentials' range or fixes them.", "No run was made at a negative charge, since the search stops where PBEsol shows no level of the defect's own for more electrons, so such a state isn't ruled out. That near the valence-band top, and at so high a charge, (+2/0) may not lie in the gap at all, given the error of the correction for the cell's size.", "The remaining notes are on the crystal's structure and ground state.", "In r²SCAN+rVV10, a gap as narrow as this crystal's is often half the real one, or less."]}, "run_times": {"this_property": ["Our DFT code, r²SCAN single point, 2 runs (9 atoms): 8 s (36 k-points) and 14 s (225 k-points) on 4 vCPUs (AMD EPYC).", "Our DFT code, r²SCAN single point with band energies, 2 runs (9 atoms, 144 k-points): 11 s (bands at 96 k-points) and 12 s (bands at 78 k-points) on 16 vCPUs (AMD EPYC).", "Our DFT code, r²SCAN single point with band energies, 3 runs (9 atoms, 144 k-points): from 13 s to 25 s (both of those: bands at 51 k-points) on 4 vCPUs, summing to 53 s.", "Our DFT code, HSE06 single point with band energies, 6 runs (9 atoms, 98 k-points): from 3.2 min (bands at 7 k-points) to 6.4 min (bands at 20 k-points) on 16 vCPUs, summing to 33 min.", "Our DFT code, r²SCAN single point with band energies (9 atoms, 98 k-points, bands at 4 k-points): 9 s on 4 vCPUs (Intel Xeon 6975P-C).", "Our DFT code, r²SCAN DFPT permittivity and Born charges with their ground state (9 atoms, 36 k-points): 9.3 min on 4 vCPUs (AMD EPYC).", "Our DFT code, r²SCAN DFPT Γ-point phonons with their ground state (9 atoms, 36 k-points): 12 min on 4 vCPUs (AMD EPYC 9R45).", "pydefect, finite-size charge corrections, 8 runs: 2 to 3 s each on 4 vCPUs, summing to 17 s.", "Its runs, timed or not, include those on the perfect crystal, and any on an element, but not those behind its hull of competing phases."]}}